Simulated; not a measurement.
{"formula": "In6TeO12", "space_group": "R-3", "property": "band gap under pressure", "method": {"name": "r²SCAN, from cells of slightly less and more volume with the shape and atoms relaxed, at 0 K", "program": "dft", "known_error": "In our tests of r²SCAN on nine mostly stiff crystals without moments, the gap's dE/d ln V was on average 1.0 eV from the measured one and its dE/dP 7 meV per GPa, though a soft crystal's error per GPa can be many times that."}, "notes": ["The slopes leave out spin–orbit coupling, which can change them.", "The remaining notes are on the crystal's structure and ground state.", "The gap of an oxide of Zn, Cd, In or tetravalent Sn in r²SCAN is often half the real one."], "caution": "Some of these results are doubtful; see the notes after them.", "values": {"gap_slope_with_pressure_meV_per_GPa": null, "gap_slope_with_log_volume_eV": null, "least_direct_gap_slope_with_log_volume_eV": -5.07, "hydrostatic_bulk_modulus_GPa": 171}, "structure": {"cell": {"a": 9.479, "c": 9.016}, "sites": [["In", "18f", 0.0361, 0.2507, 0.6447], ["Te", "3a", 0, 0, 0], ["O", "18f", 0.0221, 0.2207, 0.3962], ["O", "18f", 0.0272, 0.1839, 0.8842]], "relaxed_in": "r²SCAN", "starting_structure": "a calculated one from the Materials Project"}, "ground_state": {"method": "r²SCAN", "program": "dft", "energy_above_hull_meV_per_atom": 4, "band_gap_eV": 1.92, "band_gap_with_spin_orbit_eV": 1.92, "magnetic_order": "none"}, "notes_on_the_results": {"notes": ["With 2% less and more volume (steps of 0.02 in ln V), and the shape and atoms relaxed, the pressure changes by +3.57 and −3.26 GPa, which is a bulk modulus of 171 GPa. Each 1% of volume changes a by 0.34% and c by 0.32%.", "The r²SCAN gap changes by +102 meV when squeezed and by −126 meV when stretched. Those make no single slope, as the top of the valence bands moves to another k-point when stretched. The squeezed side alone gives a dE/d ln V of −5.08 eV and the stretched side −6.32, and neither counts as a result.", "The least direct gap changes by +102 meV when squeezed and by −101 meV when stretched, so its dE/d ln V is −5.07 eV and its dE/dP is 29.7 meV per GPa."]}, "run_times": {"this_property": ["r²SCAN relaxation in a fixed cell, 5 runs (19 atoms, 160 k-points): from 9 s (1 step) to 18 s (5 steps) on 16 vCPUs, summing to 60 s.", "r²SCAN single point with band energies, 3 runs (19 atoms, 54 k-points): from 6 s to 9 s (both of those: bands at 39 k-points) on 16 vCPUs (AMD EPYC), summing to 22 s.", "Together these used 22 vCPU-minutes."]}}